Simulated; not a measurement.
{"formula": "Ca2(Se2O5)(SeO3)", "space_group": "P-1", "property": "spin–orbit splittings at the band edges", "method": {"name": "r²SCAN with spin–orbit coupling", "program": "dft", "known_error": "In our tests on 11 semiconductors with no atom heavier than tellurium, r²SCAN's split-off energies were typically 5% under the measured ones (in Carrier and Wei, arXiv:cond-mat/0403409), while its gaps are usually too narrow, and its spin splittings have had only one test against measurement (Sakano et al., arXiv:1205.3005)."}, "notes": ["The bands, and so the gap, were made self-consistent with spin–orbit coupling, with no atom moved.", "The crystal has an inversion, which with time reversal keeps every level twofold, so no band's spins are split.", "Coordinates of k are in the reciprocal axes of the conventional cell.", "The remaining notes are on the crystal's structure and ground state.", "The gap in r²SCAN is typically 20 to 30% too narrow, by our tests."], "values": {"r²SCAN_gap_without_the_coupling_eV": 3.94, "r²SCAN_gap_with_the_coupling_eV": 3.94, "valence_top_at": "near k = (0.33, 0.08, 0.42)", "conduction_bottom_at": "near k = (−0.08, 0.25, 0.08)", "valence_spin_splitting_meV": 0, "valence_spin_splitting_coefficient_α_eV_Å": 0, "conduction_spin_splitting_meV": 0, "conduction_spin_splitting_coefficient_α_eV_Å": 0}, "structure": {"cell": {"a": 5.521, "b": 8.255, "c": 8.725, "alpha": 92.8, "beta": 95.91, "gamma": 97.33}, "sites": [["Ca", "2i", 0.2079, 0.3392, 0.0381], ["Ca", "2i", 0.258, 0.5442, 0.6525], ["Se", "2i", 0.225, 0.1774, 0.4207], ["Se", "2i", 0.2734, 0.9435, 0.8177], ["Se", "2i", 0.3242, 0.6899, 0.2396], ["O", "2i", 0.0054, 0.0222, 0.3112], ["O", "2i", 0.0484, 0.3147, 0.4782], ["O", "2i", 0.0484, 0.5733, 0.1788], ["O", "2i", 0.1819, 0.7547, 0.8702], ["O", "2i", 0.2486, 0.0731, 0.9628], ["O", "2i", 0.3674, 0.2668, 0.2798], ["O", "2i", 0.4114, 0.6267, 0.4159], ["O", "2i", 0.4903, 0.4178, 0.86]], "relaxed_in": "r²SCAN", "starting_structure": "a calculated one from the Materials Project"}, "ground_state": {"method": "r²SCAN", "program": "dft", "energy_above_hull_meV_per_atom": 0, "magnetic_order": "none"}, "notes_on_the_results": {"notes": ["Without the coupling, neither edge is a threefold level that lies clear of the other bands, so no split-off energy is given."]}, "run_times": {"this_property": ["r²SCAN+SOC single point with band energies (26 atoms, 24 k-points, with a search for the band edges over many further k-points): 28 s on 16 vCPUs (AMD EPYC)."]}}